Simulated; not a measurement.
{"material": "amorphous SiO₂/largely crystalline HfO₂ with an oxide layer of 75% Tc and 25% Nb", "family": "dipole layers between amorphous silica and largely crystalline hafnia", "design": {"dopant": "Nb", "codopant": "Tc", "share": 75}, "added_cations_1e14_per_cm2": {"Nb": 1.81, "Tc": 5.44}, "method": "Learned potentials made this structure. NEP89 quenched the two films, and PET-MAD relaxed them, and then, with every mass set to 25 u, melted the middle of the stack at 5000 K, held it at 3200 K for 4.5 ps, cooled it to 1400 K in 9 ps and then to 100 K, and relaxed it. r²SCAN at 500 eV (PAW, Γ point, dipole correction) then relaxed it for up to 12 steps, towards 0.12 eV/Å. Atoms tagged 0 stayed where the potentials put them, and those tagged 2 moved as one body. The undoped stacks' and crystalline oxides' values were calculated beforehand in the DFT code, with the same PAW files. A threshold shift is the vacuum step of a blank, which is the same stack with a layer of HfO₂, less this stack's. In trials with Tc alone, no chain of bonds joined the silica to the hafnia in 8 of 11 cells. The shift of such a cell is that of two separate faces with the oxide between them, and not of a bonded gate stack.", "check_against_measurements": "This method missed its check: for six elements, differences between mean shifts were 0.32 V off, where 0.25 was allowed and predicting no change gives 0.44. That supports a large change's direction, and not its size. The other quantities are unchecked. No measured shift was compared for Nb. No measured shift was compared for Tc.", "limits": "There is no silicon channel, gate metal or fixed charge, and the layer was put at the interface by hand. The potentials have no explicit long-range electrostatics. PET-MAD's energies favour large dipoles more than r²SCAN's do, so it probably exaggerates differences between layers. The slab's free faces can set its gap. The melt's height is fixed by an assumed volume for each oxide, which the added thickness mostly repeats.", "note": "This is one small glass. Its step scatters from glass to glass by 0.6 to 1.2 V, depending on the layer, so only the mean of many is a prediction. A state's shares are as the DFT code divides it among the atoms, and another division would give other shares.", "zero_of_the_shifts": "The blank only adds HfO₂ to HfO₂, which should shift nothing, yet its vacuum step lies 0.26 ± 0.05 V from that of the stack with no layer, for an unknown cause. So the zero of these shifts is unsure by about that much, and those from the blank were mostly more negative than the measured ones.", "left_out_of_the_mean_because": "the gap was under 0.2 eV", "r2SCAN": {"vacuum_step_hafnia_less_silica_eV": -2.069, "slab_gap_eV": 0.033, "highest_filled_state_shares": {"O": 0.93, "Si": 0.05, "Hf": 0.0, "Nb": 0.0, "Tc": 0.01}, "lowest_empty_state_shares": {"O": 0.47, "Si": 0.0, "Hf": 0.03, "Nb": 0.0, "Tc": 0.5}, "threshold_shift_V": 0.446, "largest_force_left_eV_per_angstrom": 0.873, "dopants": {"Nb": {"effective_coordination_number": 4.13, "oxygen_bond_angstrom": 1.898, "share_of_its_oxygens_on_Si": 0.3, "share_of_its_oxygens_on_Hf": 0.4}, "Tc": {"effective_coordination_number": 3.86, "oxygen_bond_angstrom": 1.72, "share_of_its_oxygens_on_Si": 0.04, "share_of_its_oxygens_on_Hf": 0.4}}, "Si_O_Si_bridges": 45, "oxygens_on_one_Si": 6, "O_O_bonds": 0}, "structure_from_the_learned_potentials": {"cell_angstrom": [10.5, 10.5, 32.0], "elements": "O Si O Si O O O Si Si Si Si O O O O O O O Si O O O O O O O O Si Si O O O Si Si Si Si O O O O O Si O Si Si O O Si O O O Si Si Si O O Si O O O O O O O O O O Si Si O O Si O O O O Hf O Hf O Hf O O O O O O O Hf O O O O Hf O Hf Hf Hf Hf Hf O O O O O O O O Hf Hf O O O O O O O O Hf Hf O O Hf O Hf O O Hf O Hf O Hf O O Hf O Hf O Hf Hf O Hf O O Nb O O O Tc O O O O Nb O Tc O O Tc O O O Tc O O O O O O Tc O O Tc O O O O O", "tags": "1110001101110111100011001101110100101100111100011110000000010000010000011221121111111212211212212211222212111121112221121222222221121121221211221111111111111111111111111111111111", "positions_angstrom": [[1.393, 4.506, 21.375], [1.689, 4.437, 14.252], [7.293, 2.561, 10.26], [8.991, 2.382, 6.506], [5.299, 9.043, 7.405], [9.316, 6.219, 5.42], [6.965, 3.878, 17.428], [8.708, 0.225, 11.472], [4.609, 7.704, 7.988], [1.606, 6.552, 12.358], [8.385, 2.974, 11.426], [2.883, 1.913, 10.821], [9.418, 9.768, 7.767], [2.153, 3.46, 13.072], [7.22, 5.339, 9.994], [3.096, 6.208, 11.883], [4.196, 5.252, 9.75], [3.86, 3.095, 8.293], [1.38, 1.75, 6.865], [6.755, 5.609, 5.412], [1.512, 6.027, 13.899], [5.041, 7.88, 9.601], [10.026, 8.776, 5.419], [5.055, 3.831, 6.154], [9.839, 5.549, 9.498], [8.896, 0.657, 9.895], [8.08, 2.36, 7.86], [4.252, 5.235, 11.374], [0.302, 4.621, 10.384], [1.333, 8.122, 12.14], [10.437, 7.407, 7.618], [7.403, 9.761, 11.43], [5.292, 5.45, 6.086], [2.692, 6.386, 6.437], [2.602, 0.848, 9.633], [8.342, 5.941, 9.046], [5.612, 5.951, 11.88], [3.886, 1.407, 13.282], [0.071, 2.704, 6.778], [8.96, 0.892, 5.802], [1.75, 4.243, 9.73], [3.338, 2.5, 12.316], [0.545, 5.59, 11.648], [0.706, 9.238, 11.14], [9.948, 10.167, 6.269], [8.339, 5.241, 7.605], [8.464, 3.611, 5.587], [7.688, 1.443, 9.128], [10.097, 10.071, 11.982], [1.792, 10.137, 10.365], [9.877, 3.354, 10.85], [4.161, 2.634, 6.771], [5.199, 0.071, 7.92], [8.218, 5.172, 5.986], [0.951, 0.298, 6.267], [2.693, 2.35, 6.1], [10.4, 7.28, 5.987], [2.547, 5.174, 7.53], [3.906, 0.121, 8.898], [10.38, 8.473, 9.988], [8.208, 7.57, 8.887], [5.4, 6.366, 7.453], [3.919, 6.022, 5.403], [6.625, 0.3, 8.628], [1.715, 1.569, 8.428], [4.349, 3.734, 11.89], [4.995, 1.237, 6.794], [9.597, 8.398, 8.617], [3.162, 4.442, 8.858], [3.12, 7.67, 7.331], [1.366, 6.71, 5.585], [7.184, 5.6, 11.605], [5.669, 6.108, 22.922], [1.891, 9.624, 26.593], [1.892, 6.126, 26.597], [5.125, 2.894, 15.702], [0.776, 9.724, 19.682], [1.889, 2.624, 26.593], [3.65, 0.608, 22.521], [8.954, 6.126, 19.199], [9.671, 0.839, 22.482], [1.789, 5.6, 18.563], [9.785, 3.546, 20.307], [2.921, 9.192, 22.698], [4.242, 7.45, 16.928], [4.296, 4.376, 24.584], [8.131, 9.879, 22.438], [9.545, 4.382, 24.582], [3.041, 7.875, 26.169], [5.447, 9.666, 22.956], [0.208, 9.476, 22.97], [9.549, 7.874, 24.584], [2.893, 2.393, 22.76], [3.038, 0.874, 26.166], [6.816, 0.877, 24.78], [6.308, 4.31, 21.892], [0.455, 9.624, 25.064], [5.706, 6.126, 25.068], [4.499, 7.72, 22.457], [9.046, 8.052, 22.502], [9.542, 0.881, 24.581], [1.571, 4.376, 24.779], [9.582, 9.628, 26.532], [9.58, 2.628, 26.533], [7.574, 7.902, 21.048], [9.584, 6.126, 26.539], [2.505, 2.652, 19.161], [4.379, 4.799, 17.647], [1.103, 3.988, 19.432], [6.372, 9.837, 21.167], [6.82, 4.377, 24.778], [3.546, 9.901, 15.772], [7.412, 0.565, 19.894], [5.156, 8.358, 20.721], [4.292, 0.876, 24.583], [7.143, 6.126, 26.596], [4.333, 9.627, 26.541], [4.635, 10.012, 18.334], [9.934, 4.37, 22.271], [8.287, 0.876, 26.165], [6.287, 5.666, 19.799], [4.333, 6.123, 26.537], [8.292, 7.875, 26.168], [1.576, 7.875, 24.778], [3.038, 4.374, 26.167], [7.139, 2.628, 26.595], [6.823, 7.874, 24.779], [5.702, 2.627, 25.067], [7.142, 9.624, 26.594], [3.125, 4.312, 22.541], [10.181, 8.235, 20.935], [5.704, 9.625, 25.068], [8.326, 2.203, 21.891], [8.174, 5.218, 22.001], [0.453, 2.626, 25.064], [0.096, 6.357, 22.875], [8.29, 4.376, 26.167], [1.567, 0.875, 24.777], [2.821, 5.953, 16.984], [0.455, 6.127, 25.068], [7.063, 7.851, 18.27], [1.491, 7.885, 22.064], [4.298, 7.881, 24.586], [4.329, 2.625, 26.536], [6.184, 8.264, 11.208], [10.205, 8.988, 18.052], [2.507, 4.53, 15.646], [0.387, 1.37, 16.052], [10.394, 8.135, 16.502], [8.98, 1.999, 18.395], [1.534, 7.498, 16.393], [9.313, 6.861, 16.4], [8.517, 1.618, 12.322], [3.352, 0.97, 19.317], [4.808, 0.707, 20.847], [5.37, 3.385, 17.279], [5.782, 2.803, 22.985], [10.058, 0.674, 20.501], [10.133, 2.86, 16.068], [7.714, 7.093, 11.867], [8.503, 2.65, 15.806], [2.9, 6.483, 22.475], [4.664, 9.188, 16.773], [7.048, 3.242, 20.007], [5.085, 8.63, 12.436], [0.088, 3.746, 17.515], [7.808, 4.263, 12.267], [6.17, 9.387, 16.074], [10.108, 9.164, 15.222], [8.346, 2.094, 19.957], [4.433, 4.37, 21.178], [2.071, 0.068, 18.338], [7.48, 6.855, 19.56], [4.962, 2.07, 18.374], [2.292, 0.482, 20.825], [0.178, 3.854, 14.658], [0.149, 2.581, 22.994], [2.043, 8.33, 20.252]]}, "structure_after_r2SCAN": {"cell_angstrom": [10.5, 10.5, 32.0], "elements": "O Si O Si O O O Si Si Si Si O O O O O O O Si O O O O O O O O Si Si O O O Si Si Si Si O O O O O Si O Si Si O O Si O O O Si Si Si O O Si O O O O O O O O O O Si Si O O Si O O O O Hf O Hf O Hf O O O O O O O Hf O O O O Hf O Hf Hf Hf Hf Hf O O O O O O O O Hf Hf O O O O O O O O Hf Hf O O Hf O Hf O O Hf O Hf O Hf O O Hf O Hf O Hf Hf O Hf O O Nb O O O Tc O O O O Nb O Tc O O Tc O O O Tc O O O O O O Tc O O Tc O O O O O", "tags": "1110001101110111100011001101110100101100111100011110000000010000010000011221121111111212211212212211222212111121112221121222222221121121221211221111111111111111111111111111111111", "positions_angstrom": [[1.41, 3.029, 21.284], [1.404, 4.224, 14.112], [7.281, 2.544, 10.271], [8.991, 2.382, 6.506], [5.299, 9.043, 7.405], [9.316, 6.219, 5.42], [6.991, 2.508, 17.203], [8.748, 0.239, 11.468], [4.609, 7.704, 7.988], [1.567, 6.493, 12.43], [8.406, 2.971, 11.402], [2.832, 1.875, 10.758], [9.418, 9.768, 7.767], [1.762, 3.332, 12.839], [7.199, 5.339, 9.98], [3.089, 6.148, 12.066], [4.141, 5.201, 9.858], [3.86, 3.095, 8.293], [1.38, 1.75, 6.865], [6.755, 5.609, 5.412], [1.347, 5.858, 13.949], [5.038, 7.858, 9.596], [10.026, 8.776, 5.419], [5.055, 3.831, 6.154], [9.832, 5.571, 9.512], [8.91, 0.671, 9.89], [8.08, 2.36, 7.86], [4.188, 5.131, 11.484], [0.301, 4.615, 10.357], [1.311, 8.065, 12.174], [10.437, 7.407, 7.618], [7.431, 9.795, 11.46], [5.292, 5.45, 6.086], [2.692, 6.386, 6.437], [2.574, 0.791, 9.601], [8.342, 5.941, 9.046], [5.589, 5.731, 11.988], [3.439, 1.31, 13.319], [0.071, 2.704, 6.778], [8.96, 0.892, 5.802], [1.731, 4.232, 9.698], [3.073, 2.407, 12.287], [0.544, 5.571, 11.63], [0.716, 9.191, 11.154], [9.948, 10.167, 6.269], [8.339, 5.241, 7.605], [8.464, 3.611, 5.587], [7.69, 1.443, 9.124], [10.127, 10.067, 11.98], [1.808, 10.062, 10.354], [9.877, 3.338, 10.784], [4.161, 2.634, 6.771], [5.199, 0.071, 7.92], [8.218, 5.172, 5.986], [0.951, 0.298, 6.267], [2.693, 2.35, 6.1], [10.4, 7.28, 5.987], [2.547, 5.174, 7.53], [3.906, 0.121, 8.898], [10.362, 8.455, 10.004], [8.208, 7.57, 8.887], [5.4, 6.366, 7.453], [3.919, 6.022, 5.403], [6.625, 0.3, 8.628], [1.715, 1.569, 8.428], [4.135, 3.641, 12.045], [4.995, 1.237, 6.794], [9.597, 8.398, 8.617], [3.162, 4.442, 8.858], [3.12, 7.67, 7.331], [1.366, 6.71, 5.585], [7.139, 5.557, 11.594], [5.708, 4.735, 22.78], [1.896, 8.201, 26.44], [1.897, 4.704, 26.444], [5.127, 1.462, 15.561], [0.836, 8.403, 19.716], [1.894, 1.201, 26.44], [3.655, -0.801, 22.394], [8.876, 4.748, 18.776], [9.499, -0.611, 22.371], [1.928, 4.288, 18.528], [9.821, 2.275, 20.078], [2.951, 7.796, 22.61], [4.282, 6.38, 16.633], [4.301, 2.954, 24.43], [8.116, 8.286, 22.286], [9.55, 2.959, 24.429], [3.046, 6.452, 26.016], [5.464, 8.259, 22.793], [0.254, 8.14, 22.814], [9.554, 6.451, 24.431], [2.962, 1.004, 22.66], [3.043, -0.548, 26.013], [6.821, -0.546, 24.627], [6.397, 2.952, 21.775], [0.46, 8.202, 24.91], [5.711, 4.703, 24.915], [4.488, 6.32, 22.304], [8.95, 6.226, 22.242], [9.547, -0.542, 24.428], [1.576, 2.954, 24.626], [9.587, 8.206, 26.378], [9.585, 1.206, 26.38], [7.69, 6.64, 20.494], [9.588, 4.703, 26.386], [2.519, 1.273, 19.058], [4.395, 3.558, 17.325], [1.177, 2.673, 19.289], [6.415, 8.411, 21.023], [6.825, 2.955, 24.624], [3.77, 8.939, 15.636], [7.451, -0.689, 19.914], [5.203, 6.918, 20.581], [4.297, -0.547, 24.43], [7.148, 4.703, 26.443], [4.338, 8.204, 26.388], [4.82, 8.776, 18.196], [9.945, 2.83, 22.108], [8.292, -0.546, 26.012], [6.269, 4.31, 19.676], [4.338, 4.701, 26.384], [8.297, 6.452, 26.014], [1.58, 6.453, 24.624], [3.043, 2.951, 26.014], [7.144, 1.205, 26.441], [6.828, 6.452, 24.626], [5.707, 1.204, 24.914], [7.146, 8.202, 26.441], [3.177, 2.915, 22.433], [10.2, 6.724, 20.858], [5.708, 8.202, 24.915], [8.456, 1.151, 21.843], [8.316, 4.201, 21.925], [0.458, 1.204, 24.911], [0.155, 4.907, 22.771], [8.295, 2.954, 26.014], [1.572, -0.547, 24.624], [2.91, 4.892, 16.973], [0.46, 4.704, 24.914], [6.828, 6.303, 17.807], [1.46, 6.5, 22.054], [4.303, 6.459, 24.433], [4.334, 1.203, 26.382], [6.227, 8.314, 11.149], [10.056, 7.944, 18.086], [2.367, 3.915, 15.412], [1.014, 1.016, 14.985], [10.467, 7.301, 16.487], [8.912, 0.737, 18.207], [1.489, 6.456, 16.704], [9.276, 6.238, 16.008], [8.572, 1.632, 12.318], [3.399, -0.384, 19.213], [4.805, -0.704, 20.696], [5.37, 2.09, 17.083], [5.867, 1.424, 22.837], [10.034, -0.608, 20.421], [10.388, 2.08, 15.622], [7.63, 7.074, 11.836], [8.868, 1.408, 15.485], [2.909, 5.071, 22.358], [4.833, 8.079, 16.582], [7.105, 1.978, 19.909], [5.108, 8.562, 12.384], [0.314, 2.376, 17.299], [7.866, 4.266, 12.247], [6.349, 8.202, 15.89], [10.574, 8.53, 15.37], [8.405, 0.819, 19.791], [4.532, 2.97, 21.1], [2.142, -1.379, 18.288], [7.403, 5.468, 19.15], [4.93, 0.844, 18.239], [2.294, -0.851, 20.73], [-0.091, 3.65, 14.669], [0.198, 1.09, 22.859], [2.068, 6.99, 20.252]]}, "run_times": ["melt and quench of 2 cells with the learned potential PET-MAD, 64 runs (178 atoms): 2,289 to 5,426 s each on 4 vCPUs (AMD EPYC, Intel Xeon).", "r²SCAN relaxation, 127 runs (178 atoms): 216 to 880 s each on 16 vCPUs (AMD EPYC, Intel Xeon).", "HSE06 single point, 4 runs (178 atoms): 954 to 1,669 s each on 16 vCPUs (AMD EPYC, Intel Xeon)."]}